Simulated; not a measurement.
{"formula": "BaCu2GeS4", "space_group": "P3_121", "property": "the gap in a hybrid made for molecules, with unscreened exchange at long range", "method": {"name": "a long-range corrected hybrid, starting from the crystal as relaxed in r²SCAN", "program": "dft", "settings": {"hybrid": "LC-wPBE"}, "run_in": "LC-ωPBE", "as_run": ["The DFT code calculated the crystal as relaxed in r²SCAN, with no atom moved, in LC-ωPBE, which has no exact exchange at short range and 100% at long range, on PBE."], "in_general": "CAM-B3LYP (Yanai et al., 2004) and LC-ωPBE (Vydrov and Scuseria, 2006) lack a crystal's screening. Spin–orbit coupling and zero-point motion are left out. Allowing for those, in our tests CAM-B3LYP's gaps were 1 to 3 eV too wide in semiconductors and main-group oxides, and LC-ωPBE's 4 to 5, reaching 5 and 7 with partly filled d shells. CAM-B3LYP was within about 1 eV in alkali halides and alkaline-earth fluorides. The DFT code gives the levels and the moments. Our own scripts find the band edges, taking levels between the k-mesh's points from a like hybrid of shorter range."}, "notes": ["The DFT code calculated the crystal as relaxed in r²SCAN, with no atom moved, in LC-ωPBE, which has no exact exchange at short range and 100% at long range, on PBE."], "structure": {"cell": {"a": 6.229, "c": 15.446}, "sites": [["Ba", "3a", 0.4318, 0, "1/3"], ["Cu", "6c", 0.0684, 0.4218, 0.4221], ["Ge", "3b", 0.2886, 0, "5/6"], ["S", "6c", 0.0461, 0.5306, 0.0528], ["S", "6c", 0.0944, 0.7632, 0.498]], "relaxed_in": "r²SCAN", "starting_structure": "a measured one from the Crystallography Open Database"}, "values": {"band_gap_by_LC-ωPBE_in_eV": 7.16}, "notes_on_the_results": {"notes": ["Band gap (LC-ωPBE): 7.16 eV, indirect, from a point near k = (0, 0, 0.19) to K. The least direct gap is 7.28 eV, at Γ. r²SCAN's own gap is 1.46 eV, and direct. Here k is in the reciprocal axes of the conventional cell."], "on_the_method": {"caveats": ["It was published in P3₁, but has P3₁21 within 0.1 Å."]}}, "run_times": {"this_calculation": ["LC-ωPBE single point (24 atoms, 36 k-points): 2.3 min on 16 vCPUs (AMD EPYC).", "The DFT code, double-range-separated hybrid single point with band energies (24 atoms, 36 k-points, bands at 4 k-points): 5.3 min on 16 vCPUs (AMD EPYC).", "Together these used 2.0 vCPU-hours."]}}